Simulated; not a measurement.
{"formula": "Rb5O2Cl", "space_group": "I4/mcm", "property": "band gap", "method": {"name": "HSE06, without phonons or spin–orbit coupling, but for the values that name the coupling", "program": "dft", "known_error": "In our tests on 150 semiconductors to which it gave 1 to 4 eV, HSE06 missed the measured gap by 0.3 eV on average, and was up to about 1 eV too narrow in ionic ones."}, "structure": {"cell": {"a": 7.873, "c": 13.577}, "sites": [["Rb", "4c", 0, 0, 0], ["Rb", "16l", 0.147, 0.647, 0.1199], ["O", "8h", 0.3374, 0.8374, 0], ["Cl", "4a", 0, 0, 0.25]], "relaxed_in": "r²SCAN+rVV10", "starting_structure": "a calculated one, made by putting other elements into a structure from the Materials Project or the Crystallography Open Database and relaxing it with the learned potential PET-OMat"}, "values": {"band_gap_eV": 2.39, "gap_type": "direct", "valence_top_at": "Γ", "conduction_bottom_at": "Γ", "least_direct_gap_eV": 2.39, "band_gap_with_spin_orbit_eV": 2.39}, "ground_state": {"method": "r²SCAN+rVV10", "program": "dft", "energy_above_hull_meV_per_atom": 13, "band_gap_eV": 1.54, "magnetic_order": "none"}, "notes_on_the_results": {"notes": ["Spin–orbit coupling doesn't change the gap in r²SCAN on this structure, and so is taken not to change HSE06's."]}, "run_times": {"this_property": ["HSE06 single point with band energies (16 atoms, 3×3×3 k-mesh, bands at 5 k-points): 20 s on 16 vCPUs (Intel Xeon).", "r²SCAN single point, 2 runs (16 atoms): 10 s (3×3×3 k-mesh) and 17 s (5×5×5 k-mesh) on 4 vCPUs (Intel Xeon).", "r²SCAN single point with band energies (16 atoms, 3×3×3 k-mesh, bands at 40 k-points): 5 s on 16 vCPUs (AMD EPYC).", "r²SCAN single point with band energies (16 atoms, 3×3×3 k-mesh, bands at 8 k-points): 10 s on 4 vCPUs (Intel Xeon).", "r²SCAN+SOC single point with band energies (16 atoms, 3×3×3 k-mesh, with a search for the band edges over many further k-points): 5 s on 16 vCPUs (AMD EPYC).", "Together these used 10 vCPU-minutes.", "Of these, the runs added for a study of the band edges with spin–orbit coupling (methods run: r²SCAN, r²SCAN+SOC) used 5.1 vCPU-minutes.", "A calculation may also rest on runs that weren't added for it."]}}